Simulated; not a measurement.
{"formula": "Cu2AsS4", "space_group": "I-42m", "property": "plasma frequency and Fermi velocity", "method": {"name": "r²SCAN", "program": "The DFT code and BoltzTraP2 26.3.1", "known_error": "In our tests on 28 metals, its plasma frequencies missed the measured ones by 13% in the median and were mostly too high, most of all in the magnets Fe and FeSn, at 1.7 and 2.6 times the measured."}, "notes": ["BoltzTraP2 interpolated the bands from 153 irreducible k-points. The sums over the Fermi surface are at 300 K, without spin–orbit coupling. The plasma frequency is Drude's, unscreened. All electrons are taken to have one mean free path λ, which isn't calculated. Correlations that make electrons heavier are left out.", "These are the figures of the magnetic order that is given, and can change much with that order."], "caution": "The crystal's structure or ground state is in some doubt; see the notes after the results.", "structure": {"cell": {"a": 5.344, "c": 9.795}, "sites": [["Cu", "4d", 0, 0.5, 0.25], ["As", "2a", 0, 0, 0], ["S", "8i", 0.245, 0.245, 0.1229]], "relaxed_in": "r²SCAN", "starting_structure": "a calculated one from the Alexandria database"}, "values": {"plasma_frequency_eV": 2.36, "rms_fermi_velocity_1e5_m_per_s": 2.31, "resistivity_times_mean_free_path_1e-16_ohm_m2": 22.2, "lowest_plasma_frequency_eV": 2.25, "highest_plasma_frequency_eV": 2.42, "resistivity_times_mean_free_path_along_best_axis_1e-16_ohm_m2": 20.9, "resistivity_times_mean_free_path_along_worst_axis_1e-16_ohm_m2": 25.2, "spin_polarisation_of_current_percent": -41}, "ground_state": {"method": "r²SCAN", "program": "dft", "energy_above_hull_meV_per_atom": 73, "magnetic_order": "ferromagnetic", "kind_of_order_is_decided_in_this_method": false}, "notes_on_the_results": {"notes": ["The plasma frequency is 2.42 eV in the ab plane and 2.25 along c, with a root mean square of 2.36.", "The resistivity times λ is 20.9 × 10⁻¹⁶ Ω m² in the ab plane and 25.2 along c, with a harmonic mean of 22.2.", "The mean plasma frequency is 1.28 eV for the majority spin and 1.98 eV for the minority spin, which add in squares. In these sums the two spins have 0.27 and 0.53 states per eV and atom, with root-mean-square velocities of 2.17 and 2.38 × 10⁵ m/s. With one relaxation time, the current's spin polarisation is 41%, in favour of the minority spin.", "The remaining notes are on the crystal's structure and ground state.", "The magnetic order is undecided, since the lowest states are too close to rank with confidence. DFT often gives a metal weak moments that the real one lacks, so this one's may not be real."]}, "run_times": {"this_property": ["r²SCAN single point with band energies, 3 runs (7 atoms, 9×9×9 k-mesh, spin-polarised): from 16 s (bands at 66 k-points) to 30 s (bands at 320 k-points) on 16 vCPUs (AMD EPYC), summing to 67 s.", "BoltzTraP2, band interpolation and Boltzmann transport, 2 runs (7 atoms): 3 s (7 bands, 66 irreducible k-points) and 4 s (8 bands, 153 irreducible k-points) on 4 vCPUs (AMD EPYC).", "Together these used 18 vCPU-minutes."]}}